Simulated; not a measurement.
{"formula": "K2AgZnCl5", "space_group": "Cmc2_1", "property": "Bader charges", "method": {"name": "r²SCAN+rVV10, with Bader's analysis of the density", "program": "our DFT code", "known_error": "In our tests on over 100 crystals, our DFT code's and VASP's mean charges of an element differed by 0.01 e in the median, and by about 0.3 e at most, in perchlorates, where our DFT code's match a calculation with all the electrons."}, "notes": ["Sites are numbered by element in the order of the structure's list, and are given only where an element's atoms differ by 0.05 e or more.", "A Bader charge is not an oxidation state: in a salt it's usually smaller, and in an alloy it also counts how the atoms share the space.", "Our own script averages the atoms' charges, and gives any maximum of the density on a bond between two like atoms of a non-metal or metalloid to those atoms.", "The remaining notes are on the crystal's structure and ground state.", "r²SCAN+rVV10 puts Cu's and Ag's filled d levels too high, so such a compound's gap is typically 1 to 2 eV too narrow, and can close."], "structure": {"cell": {"a": 3.961, "b": 18.058, "c": 12.556}, "sites": [["K", "4a", 0, 0.1317, 0], ["K", "4a", 0, 0.1249, 0.368], ["Ag", "4a", 0, 0.2273, 0.7131], ["Zn", "4a", 0, 0.4365, 0.1196], ["Cl", "4a", 0, 0.044, 0.713], ["Cl", "4a", 0, 0.2965, 0.3473], ["Cl", "4a", 0, 0.3164, 0.0612], ["Cl", "4a", 0, 0.3684, 0.6853], ["Cl", "4a", 0, 0.4974, 0.9631]], "relaxed_in": "r²SCAN+rVV10", "starting_structure": "a calculated one from the Alexandria database"}, "values": {"mean_charges_e": {"K": 0.85, "Ag": 0.58, "Zn": 1.18, "Cl": -0.69}, "charges_of_unlike_sites_e": {"Cl1": -0.62, "Cl2": -0.72, "Cl3": -0.67, "Cl4": -0.76, "Cl5": -0.7}, "mean_basin_volumes_Å3": {"K": 20.1, "Ag": 20.4, "Zn": 12.2, "Cl": 30.3}}, "ground_state": {"method": "r²SCAN+rVV10", "program": "our DFT code", "energy_above_hull_meV_per_atom": 30, "magnetic_order": "none"}, "run_times": {"this_property": ["Our DFT code, r²SCAN+rVV10 single point with Bader charges (18 atoms, 80 k-points): 31 s on 16 vCPUs (Intel Xeon)."]}}